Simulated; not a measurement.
{"step": "Ti(CH3CH(CH3)O)2* + H* → Ti(CH3CH(CH3)O)* + CH3CH(CH3)OH*", "face": "C54-TiSi₂(111)", "about": "Part of a network of reactions for the thermal atomic layer deposition of TiSi2 on itself. The slab was cut from the crystal at rev-vdW-DF2's lattice (a = 4.805, b = 8.267, c = 8.541 Å), and is 6.9 Å thick, with its lowest 42% of atoms held and Si outermost. In rev-vdW-DF2 it had the lowest surface energy of 26 endings of 9 low-index faces that aren't polar, each in its smallest cell, at chemical potentials midway between those of the film's equilibria with its two neighbouring solids. In rev-vdW-DF2's tests of this slab with Cl, CO and an adatom, a finer k-mesh than the energies' moved an energy of adsorption by up to 0.01 eV (1.1%), a wider cell (where the site was the same) by 0.006 eV (0.5%), and more held layers by 0.04 eV (3.5%), where the percentages are of those energies' mean size. The film is taken to be this form of the crystal, though it may grow in another, or be amorphous.", "method": "Plane-wave PAW DFT in our DFT code. rev-vdW-DF2 made the structures and vibrations, from starts that learned potentials proposed, and r²SCAN+rVV10, optB88-vdW and RPBE are single points on those structures. optB88-vdW is close kin to rev-vdW-DF2, so their agreement shows little, and RPBE has no dispersion, so it binds large fragments too weakly. A star marks what is adsorbed. Each fragment is alone in its cell on a clean face, where a film that grows is crowded and rough. Energies are electronic, with no zero-point energy unless they say so. The slab is Ti24Si48, with its lowest 30 atoms held, in a cell of 1.36 nm² by 25 Å, with a dipole correction. Its k-mesh is 2×2 shifted for structures and 3×3 for energies, which are extrapolated from a Gaussian smearing of 0.2 eV. Each energy had a search for lower electronic states. rev-vdW-DF2's also tested for a magnet, and the other methods have spin only where it found one. Wavenumbers are with the slab held still, so by the reduced mass the stretch of a bond to one of its atoms is too low, by up to about half where that atom is much the lighter. Reactants and products are each at their lowest found, and apart, from runs that aren't among those timed here. Atoms count as bonded within 1.22 times the sum of their covalent radii plus 0.1 Å, and hollows of different stacking aren't told apart.", "search": "The learned potential PET-MAD began 18 scans and 40 guesses with the bonds half made, and refined the lowest, which it also tried at 24 other places. Another learned potential climbed from 32 copies of the lowest tops. DFT tried 2 of the lowest paths, and a lower one may exist. Moves between sites and conformers are taken to be faster than the step. One calculator jumped between all these structures, which is the likely cause of any warning on its trajectory's energy.", "known_errors": ["Against 15 barriers of small molecules on Ru, Rh, Ir and NiAl, derived from measurements (three are those of functionals that match molecular beams, one of them RPBE), the mean absolute error was 0.41 eV (46% of the mean size) in rev-vdW-DF2, 0.50 (55%) in r²SCAN+rVV10, 0.35 (39%) in optB88-vdW and 0.16 (18%) in RPBE. On average rev-vdW-DF2 put the 7 from the gas 0.56 eV (77%) too low, the 5 splittings on the surface 0.29 eV (31%) too low and the 3 recombinations 0.28 eV (22%) too high. In rev-vdW-DF2, 29 differences between them of over 0.2 eV (0.87 on average) were 58% off, and 86% had the right sign. So rev-vdW-DF2 missed our pass mark (0.2 eV and 25%, with differences under 50% off and 85% right in sign). RPBE met it. Trends between faces are barely tested. No measured case had a halogen, a precursor or a large ligand, or was on Mo or a silicide.", "In all 26 whole reactions that were checked against tabulated enthalpies (of metal halides, carbonyls and RuO₄), all four methods put the way from the gaseous precursor to the film too far uphill, by a mean 1.6 to 1.9 eV a molecule (47% to 57% of the mean size). Their spread doesn't show this error, and how it's shared among the steps is unknown.", "A random 162 steps were searched again on PET-MAD alone, about three times as hard and from another seed. In rev-vdW-DF2 its top was over 0.1 eV lower (about 14% of a typical barrier) in 24, and that much higher in 11. Only 10 of the lower ones were converged saddles that lead to the products, and those were at most 0.5 eV lower.", "As a test of the program alone, VASP made r²SCAN+rVV10 single points on the same structures for 1099 steps of smaller fragments without spin. Its barriers differed from our DFT code's by a mean 0.004 eV (0.6% of their mean size), and by at most 0.03."], "outcome": "The top is a saddle that was converged on DFT's forces, with a negative curvature along its mode. DFT relaxations from its two sides gave the structures before and after it. Those could stop at 0.05 eV/Å, so either may be a shelf and no true minimum. It's the highest point of a path of several stages, not all of which DFT followed.", "top_above_the_reactants_eV": {"rev-vdW-DF2": 1.23, "r²SCAN+rVV10": 1.28, "optB88-vdW": 1.31, "RPBE": 1.1, "range": "0.21 eV, 17% of their mean size (0.08 eV without RPBE)"}, "reaction_energy_eV": {"rev-vdW-DF2": 0.89, "r²SCAN+rVV10": 0.97, "optB88-vdW": 1.0, "RPBE": 0.46, "range": "0.54 eV, 65% of their mean size (0.11 eV without RPBE)", "signs": "agree"}, "rates": {"about": "By transition-state theory, at kT/h over the highest in free energy of the top and the two sides, with no tunnelling, diffusion or count of equivalent paths. Where two fragments meet, a constant is per site, and is to be multiplied by both coverages. The adsorbate's atoms vibrate harmonically on a rigid slab, with imaginary modes and those under 50 cm⁻¹ raised to that, which understates the entropy of what is loosely bound.", "°C": [200, 300, 400], "forward": {"rev-vdW-DF2_zero_point_change_to_the_top_eV": -0.07, "rev-vdW-DF2_prefactor_over_the_top_at_300_°C_per_s": "2.0e+13", "log10_rate_constant_per_s": {"rev-vdW-DF2": [0.9, 3.1, 4.7], "r²SCAN+rVV10": [0.4, 2.7, 4.3], "optB88-vdW": [0.1, 2.5, 4.1], "RPBE": [2.3, 4.3, 5.7], "range": [2.2, 1.8, 1.6], "range_without_RPBE": [0.8, 0.6, 0.6]}}, "backward": {"rev-vdW-DF2_zero_point_change_to_the_top_eV": -0.19, "rev-vdW-DF2_prefactor_over_the_top_at_300_°C_per_s": "2.0e+12", "log10_rate_constant_per_s": {"rev-vdW-DF2": [10.6, 10.9, 11.2], "r²SCAN+rVV10": [11.0, 11.3, 11.4], "optB88-vdW": [11.0, 11.2, 11.4], "RPBE": [7.5, 8.4, 9.0], "range": [3.5, 2.9, 2.4], "range_without_RPBE": [0.4, 0.4, 0.2]}}}, "in_rev-vdW-DF2": {"apart": {"Ti(CH3CH(CH3)O)2*": "Ti to 4 Si and 1 Ti; O to 1 Si", "H*": "H to 1 Si and 1 Ti", "Ti(CH3CH(CH3)O)*": "Ti to 4 Si and 2 Ti", "CH3CH(CH3)OH*": "O to 1 Si"}, "along_the_path": {"before": {"eV_against_the_top_on_the_structures_mesh": -1.04, "parting_Ti1–O12_Å": 1.79, "forming_O12–H24_Å": 2.68, "bonded": "Ti to 3 Si and 1 Ti; H to 1 Si and 1 Ti"}, "top": {"eV_against_the_top_on_the_structures_mesh": 0.0, "parting_Ti1–O12_Å": 1.96, "forming_O12–H24_Å": 1.32, "bonded": "Ti to 3 Si and 1 Ti; H to 1 Si"}, "after": {"eV_against_the_top_on_the_structures_mesh": -0.5, "parting_Ti1–O12_Å": 2.15, "forming_O12–H24_Å": 0.98, "bonded": "Ti to 4 Si and 1 Ti"}}, "at_the_top": {"bonds_to_the_slab_Å": {"Ti1–Si(s)": [2.63, 2.69, 2.75], "Ti1–Ti(s)": [3.05], "H24–Si(s)": [1.81]}, "own_bonds_Å": {"C2–C6": 1.52, "C6–C8": 1.52, "Ti1–O12": 1.96, "C6–O12": 1.45, "C13–C17": 1.52, "C17–C19": 1.52, "Ti1–O23": 1.77, "C17–O23": 1.43}, "bader_charge_e": 0.67, "bader_charges_e": {"Ti1": 1.6, "C2": 0.02, "C6": 0.47, "C8": 0.02, "O12": -1.07, "C13": 0.02, "C17": 0.51, "C19": 0.02, "O23": -1.07}, "work_function_eV": {"clean": 4.68, "with_it": 3.79}, "d_band_centre_of_the_bonded_atoms_when_clean_eV": 1.04, "largest_move_of_a_slab_atom_Å": 0.11, "wavenumbers_cm-1": "1384i 24 37 42 50 57 68 76 99 110 138 151 208 220 230 238 270 280 303 343 392 428 434 456 542 567 759 818 845 899 903 913 917 917 983 1068 1099 1101 1114 1127 1148 1155 1301 1306 1313 1314 1344 1348 1360 1364 1423 1425 1427 1428 1436 1439 1448 1450 2894 2901 2935 2935 2937 2939 3003 3005 3009 3012 3015 3018 3020 3020", "structure_Å": "Ti1 0.00 0.00 1.17; C2 2.69 0.72 3.53; H3 2.28 -0.30 3.49; H4 3.13 0.88 4.53; H5 3.49 0.80 2.78; C6 1.60 1.74 3.27; H7 0.79 1.63 4.01; C8 2.12 3.18 3.29; H9 2.52 3.41 4.28; H10 1.31 3.89 3.06; H11 2.92 3.31 2.54; O12 0.98 1.49 1.98; C13 0.08 -2.96 3.60; H14 -0.19 -3.71 4.36; H15 1.06 -2.53 3.87; H16 0.18 -3.47 2.63; C17 -0.99 -1.88 3.52; H18 -1.08 -1.37 4.49; C19 -2.35 -2.44 3.11; H20 -3.08 -1.63 3.00; H21 -2.71 -3.15 3.86; H22 -2.27 -2.97 2.14; O23 -0.58 -0.88 2.59; H24 1.20 2.28 0.94; Ti(s) 0.19 0.36 -1.86; Si(s) -0.86 -1.87 -0.67; Si(s) -1.63 1.77 0.09; Si(s) 1.46 -1.97 0.06; Si(s) 1.99 1.96 -0.66"}}, "run_times": ["a search for a fragment's poses with the learned potential PET-MAD (95 atoms): 751 s on 16 vCPUs (AMD EPYC).", "a search for a step's saddles with the learned potential PET-MAD (96 atoms): 1,440 s on 16 vCPUs (AMD EPYC).", "rev-vdW-DF2 search for a saddle and its ends in our DFT code, with the learned potential PET-MAD choosing the steps (96 atoms): 790 s on 16 vCPUs (AMD EPYC).", "rev-vdW-DF2 relaxation of a slab in our DFT code (72 atoms): 25 s on 16 vCPUs (AMD EPYC).", "rev-vdW-DF2 single point on a slab in our DFT code, with a search for lower electronic states, 3 runs (72 to 96 atoms): 14 to 272 s each on 16 vCPUs (AMD EPYC).", "r²SCAN+rVV10 single point on a slab in our DFT code, with a search for lower electronic states, 2 runs (72 to 96 atoms): 85 to 318 s each on 16 vCPUs (AMD EPYC, Intel Xeon).", "optB88-vdW single point on a slab in our DFT code, with a search for lower electronic states, 2 runs (72 to 96 atoms): 27 to 81 s each on 16 vCPUs (AMD EPYC).", "RPBE single point on a slab in our DFT code, with a search for lower electronic states, 2 runs (72 to 96 atoms): 19 to 34 s each on 16 vCPUs (AMD EPYC).", "searches for saddles and their ends with a learned potential, and not DFT (96 atoms): 7 s on one shared H100.", "rev-vdW-DF2 force constants of an adsorbate by finite differences in our DFT code, 4 runs (96 atoms): 479 to 912 s each on 16 vCPUs (AMD EPYC, Intel Xeon)."]}